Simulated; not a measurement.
{"formula": "SrNiAs", "space_group": "P6_3/mmc", "property": "magnetic ground state among collinear orders", "method": {"name": "r²SCAN", "program": "dft", "known_error": "On metals of V to Ni other than oxides and halides in our tests, it told rightly whether a magnet has a net moment or is an antiferromagnet in 82 of 96, made strong magnets' net moments 14% too large on average, and gave moments to 13 of 22 that have no magnetic order. Its competing phases and elements may have used any of our builds. Put on one zero, their energies agreed within 0.13 meV per atom in nine of ten, but about one magnetic run in fifty ended in another state."}, "notes": ["The moments are spins alone, and a site's is that within a sphere whose radius is about 0.4 of its atom's shortest bond.", "Moments that are too large can reverse the polarisation's sign, as they do in iron.", "In our tests r²SCAN made most magnetic metals' net moments too large, a few by over half. A weak moment can be several times too large, and even a large one may not be real."], "caution": "Some of these results are doubtful; see the notes after them.", "structure": {"cell": {"a": 4.062, "c": 9.042}, "sites": [["Sr", "2a", 0, 0, 0], ["Ni", "2c", "1/3", "2/3", 0.25], ["As", "2d", "1/3", "2/3", 0.75]], "relaxed_in": "r²SCAN", "starting_structure": "a calculated one from the Open Quantum Materials Database"}, "values": {"magnetic_order": "ferromagnetic", "kind_of_order_is_decided_in_this_method": false, "net_moment_μB_per_formula_unit": 0.23, "magnetisation_T": 0.042, "site_moments_μB": {"Ni": 0.19}, "spin_polarisation_at_fermi_level_percent": -51, "list_of_orders": [{"order": "parallel spins", "energy_meV_per_magnetic_atom": 0}, {"order": "spins opposed in half of the Ni–Ni pairs at 5.08 Å", "energy_meV_per_magnetic_atom": 1.9}, {"order": "spins opposed in all of the Ni–Ni pairs at 5.08 Å", "energy_meV_per_magnetic_atom": 3.5}, {"order": "no moments", "energy_meV_per_magnetic_atom": 11.2}]}, "ground_state": {"method": "r²SCAN", "program": "dft", "energy_above_hull_meV_per_atom": 10}, "notes_on_the_results": {"notes": ["By their coarse meshes of k-points, the list's energies can be several meV off.", "The polarisation is averaged over about 0.1 eV, and is negative since it favours the minority spin.", "The magnetic order is undecided, since the lowest states are too close to rank with confidence. The values are for one of them. DFT often gives a metal weak moments that the real one lacks, so this one's may not be real.", "This is the lowest state found from seven collinear starts. The list's distances and energies, per Ni, are from rougher runs with fewer k-points, on the structure relaxed from parallel spins. With the two compared states relaxed and with the full k-points, the best other state lies 0.9 meV per Ni higher."]}}